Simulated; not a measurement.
{"formula": "Sr2LaAu3", "space_group": "Cmmm", "property": "optical response and colour of a metal", "method": {"name": "r²SCAN", "program": "dft", "known_error": "In our tests on 21 metals, its reflectance near 633 nm missed the measured one by 4 percentage points in the median, but by 19 to 28 in copper, TiN and AuAl₂, and in an earlier test by 38 in VN."}, "notes": ["The spectrum is that of independent particles, without local fields or spin–orbit coupling. The free electrons' damping isn't calculated, but taken as 0.1 eV. The transitions between bands are smeared by 0.1 eV, and their lifetimes, which would smooth peaks and dips, are left out.", "A reflectance is a flat surface's at normal incidence, and the colour is that of its mirror reflection in daylight. They and ε are means over polarisations. The film is free-standing and has that mean ε, and the sunlight is AM1.5G. The sphere is far smaller than the wavelength, and a value for a range is a mean over photon energy. The dip is the lowest clear local minimum from 390 to 750 nm, and its place is only rough.", "r²SCAN puts the filled d bands of Au too high, so any transitions from them begin too low, in a true metal by some tenths of an eV. r²SCAN misplaces the f levels of La, so the transitions from or to them are unreliable.", "The lowest plasmon is taken as the first energy at which ε₁ rises through zero with an ε₂ under 2, or under 5 if that zero is sharp. The strongest peak of energy loss can lie far higher."], "values": {"unscreened_plasma_energy_of_free_electrons_eV": 4.05, "least_unscreened_plasma_energy_over_polarisations_eV": 3.45, "polarisation_of_plasmon_and_onset": "along c", "lowest_plasmon_eV": 2.57, "interband_onset_eV": null, "width_of_clear_window_above_plasmon_eV": 0.0, "reflectance_percent": {"450 nm": 17, "550 nm": 60, "633 nm": 65, "650 nm": 63}, "permittivity_at_633_nm": {"ε1": -7.9, "ε2": 8.1}, "dip_in_reflectance": {"wavelength_nm": 440, "reflectance_percent": 16}, "interband_ε2": {"0.5 eV": 68, "0.75 eV": 37, "1 eV": 21, "1.25 eV": 13, "1.5 eV": 8.5, "2 eV": 7.0, "3 eV": 3.8, "5 eV": 5.9}, "plasmonic_quality_−ε1/ε2_at_633_nm": 0.97, "colour_CIELAB": {"L*": 81, "a*": -7, "b*": 46, "C*": 47}, "sunlight_absorbed_by_an_opaque_piece_percent": 37, "daylight_through_a_10_nm_film_percent": 59, "width_of_hyperbolic_range_eV": 0.0, "absorption_of_a_small_sphere_in_water_um2_per_um3": {"400 to 700 nm": 36, "700 to 1350 nm": 7.7}, "mean_interband_ε2_from_800_to_2500_nm": 25}, "structure": {"cell": {"a": 5.362, "b": 16.165, "c": 7.606}, "sites": [["Sr", "2a", 0, 0, 0], ["Sr", "2d", 0, 0, 0.5], ["Sr", "4i", 0, 0.333, 0], ["La", "4j", 0, 0.3369, 0.5], ["Au", "4l", 0, 0.5, 0.2563], ["Au", "8n", 0, 0.1737, 0.2738]], "relaxed_in": "r²SCAN", "starting_structure": "a calculated one from the Alexandria database"}, "ground_state": {"method": "r²SCAN", "program": "dft", "energy_above_hull_meV_per_atom": 44, "magnetic_order": "none"}, "notes_on_the_results": {"notes": ["The free electrons' plasma energy is 4.05 eV (4.3 along a, 3.4 along b and 4.3 along c). The plasmon is given for light polarised along c, where the crystal conducts best. With the transitions between bands, the lowest plasmon lies at 2.57 eV, where that polarisation's ε₁ rises through zero and ε₂, with the free electrons' part, is 2.8. With such a loss a zero counts only if its width is under a fifth of its energy, and this one's width is 0.43 eV. By axis, the lowest plasmons are: none under 8 eV (a zero at 2.70 eV is too damped) along a, 2.66 eV along b and 2.57 eV along c.", "Up to 8 eV, the mean ε₂ of the transitions between bands has a local peak of 10 at 3.4 eV. For light polarised along c, the ε₂ of the transitions between bands is already over 1 at 0.3 eV, the lowest energy that is looked at, so no onset is given. It is over 1 at the plasmon, so no clear window, in which it would stay under 1, opens there.", "At 633 nm, depending on the polarisation, it reflects 66% along a, 69% along b and 61% along c, a contrast of 8 points.", "Between 0.5 and 5 eV, a small sphere of it in water absorbs with its most prominent peak at 2.43 eV, where its cross-section for each volume is 78 μm² per μm³ and ε is −3.0 + 2.7i for the polarisation that absorbs most. The sphere's plasmon needs ε₁ near −3.5 and a small ε₂.", "From 5.14 eV to 5.44 eV, ε₁ is negative for one polarisation and positive for another, and that is the widest of several such stretches. But to count as hyperbolic it has to be larger in size than ε₂ in both, and no such range is 0.05 eV wide. Within that stretch it comes nearest at 5.28 eV, where ε is 0.73 + 5.8i along a, 0.59 + 5.7i along b and −0.26 + 5.5i along c."]}, "run_times": {"this_property": ["r²SCAN single point with independent-particle optics (12 atoms, 200 k-points, 100-point k-mesh for the optics, 225 bands, k·p interpolation between the k-points): 2.8 min on 4 vCPUs (AMD EPYC)."]}}